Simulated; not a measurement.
{"formula": "Y2Sn3Sb", "space_group": "I4_1/amd", "property": "Mössbauer parameters", "of": {"nucleus": "121Sb"}, "method": {"name": "r²SCAN", "program": "dft", "known_error": "In our tests its isomer shifts missed 16 measured ones by 0.5 mm/s on average, and its quadrupole couplings missed 83 measured ones of various elements, three of them Sb's, by 10% in the median."}, "notes": ["The parameters are for atoms at rest. Velocities are for the γ ray of 37.13 keV. The coupling is eQVzz, for the ground level's tabulated quadrupole moment Q of −543 mb (Stone, IAEA, INDC(NDS)-0833, 2021).", "The isomer shift is against InSb, from the density at the nucleus by a straight line that is fitted to the measured shifts of 16 sites. In our tests that line put InSb itself at +0.47 mm/s, and not at zero. How well it ranks similar crystals hasn't been tested.", "Spin–orbit coupling is left out, which can move the gradients at and beside Sn and Sb. In our tests it moved some heavy elements' by next to nothing, and Bi's in Bi₂Se₃ by over half.", "The remaining notes are on the crystal's structure and ground state.", "r²SCAN puts grey tin, the reference for Sn, about 0.1 eV per atom too far below white tin, the metal (against the real difference in Mehl et al., arXiv:2010.07168). So a metal's formation energy can be about 0.1 eV too high for each Sn atom, as our fit to measured intermetallics also finds, with a wide scatter. That changes its energy above the hull only where elemental Sn is a competing phase."], "values": {"sites": {"Sb": {"isomer_shift_mm_per_s": -0.28, "quadrupole_coupling_mm_per_s": 10.27, "Vzz_1e21_V_per_m2": -23.4, "asymmetry": 0, "Vzz_axis": "along c"}}}, "structure": {"origin_choice": 2, "cell": {"a": 4.353, "c": 33.82}, "sites": [["Y", "8e", 0, 0.25, 0.1973], ["Sn", "4a", 0, 0.75, 0.125], ["Sn", "8e", 0, 0.25, 0.0286], ["Sb", "4b", 0, 0.25, 0.375]], "relaxed_in": "r²SCAN", "starting_structure": "a calculated one, made by putting other elements into a structure from the Materials Project or the Crystallography Open Database and relaxing it with the learned potential PET-OMat"}, "ground_state": {"method": "r²SCAN", "program": "dft", "energy_above_hull_meV_per_atom": 72, "magnetic_order": "none"}, "notes_on_the_results": {"notes": ["By Löwdin's projections, Sb's valence shell holds 1.59 s and 3.45 p electrons, of which the p orbital along the axis of Vzz holds 1.33 electrons, and the two across it 1.06 each on average. These counts move charge from anions to cations, so they compare only between sites with like neighbours, and to about 0.03 electron. In our tests such counts followed large changes of a gradient, but not always those of about 10%. In a few test crystals an s electron was worth about −19 mm/s of shift, and a p electron +1."]}, "run_times": {"this_property": ["r²SCAN single point with electric field gradients (12 atoms, 675 k-points): 15 s on 16 vCPUs (AMD EPYC).", "r²SCAN single point with electric field gradients (12 atoms, 256 k-points): 21 s on 4 vCPUs (AMD EPYC).", "r²SCAN single point (12 atoms, 256 k-points): 37 s on 4 vCPUs (AMD EPYC).", "Together these used 7.9 vCPU-minutes."]}}